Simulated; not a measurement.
{"title": "The resistivity that dilute C adds to Ru2Si", "method": "Plane-wave PAW DFT in our DFT code, at 570 eV with a Fermi–Dirac smearing of 0.1 eV. In a small cell of 72 sites, r²SCAN relaxed each defect from one or more shaken starts with no symmetry, and the lowest end was searched for lower electronic and magnetic states in each functional but LAK, which is run without spin, and only where r²SCAN finds no moment. A moment that gains under 0.01 eV is dropped. That form, and up to two within 0.2 eV of it, were then relaxed with their symmetry held in a large cell of 192 sites at the crystal's own lattice, which chose between them. The resistivity is that of a lone defect in the infinite metal, to all orders in the large cell's self-consistent potential (on 3×3×3 k-points), and is averaged over its equivalent sites and orientations. One at.% is one defect for each 100 of the crystal's atoms. At the Ru site 4c (number 2), a separate search in that small cell began with the guest in holes beside the empty site, or in the place of an unlike neighbour that had moved onto it. A few of its lowest new ends were further starts, and were ranked in the large cell too. One is taken if it's lower by about 0.02 eV or more. At the Ru site 4c (number 2), a lower form of another sort, with the guest well off that site or a host atom off its own, is given separately, as a pair. Its gain is from the final runs, while the energies of the next lowest ends are the relaxations', so the two can differ. PBEsol, RPBE and LAK take the same structure, scaled to their own volume of the crystal. It's the cold, dilute limit, with no phonons, clusters or Kondo effect, and with no spin–orbit coupling unless that is named.", "our tests": "In our r²SCAN tests on about ten symmetric defects in six good metals, a denser mesh or a smearing of 0.04 eV changed the resistivity by at most 2%, and a cell of half the size by at most 4% (or 5% for one very weak scatterer). On 28 impurities' places, about twice as many fresh starts of the same kinds found nothing lower by more than about 0.01 eV, but other kinds of start often did. The functionals' spread is no bound on the error. Every guest between the sites also had a separate search, which began with it in a host atom's place. That found a lower form for about one in twelve, all in compounds, and their records give that form or tell of it. About half of all the guests between the sites also had a wider search in VASP, which led to a form lower than ours for about 4% of them, so some of the rest probably have one too. Where H, B, C, N, O, F, P, S, Cl or Ar stands for a host atom, it was also searched from farther off that site. That found a lower form or pair at about one site in five, as their records say. Other guests had that search only in a few roomy hosts. About 600 of the searched sites also had a wider search in VASP, which led to a still lower form or pair at about 4% of them, so some of the rest probably have one too.", "lab check": "This method passed its lab check on elemental metals. The main method differed from the measured residual resistivities of 67 solutes and vacancies, in 12 elemental metals, by 30% on average, where our limit for passing is 35%. The 6 vacancies were off by a factor of 1.6 on average (5 too high), and the 12 solutes in cobalt by a factor of 1.6 on average (11 too low). The worst was a magnetic solute, too low by a factor of 4.9 in r²SCAN, but within a quarter in three other functionals. The main method differed from 6 less certain values, among them Ru's only two, by a factor of 2.3 on average. We found no measurement for Rh, Ir or a compound.", "host": {"formula": "Ru2Si", "structure": "space group Pnma", "space group": "Pnma (62)", "a, b and c in r²SCAN, Å": [5.267, 4.006, 7.392]}, "defects": [{"defect": "C between the sites", "the added resistivity in the dilute limit, in µΩ·cm per at.%, as a mean over directions": {"r²SCAN": 23.0, "PBEsol": 22.0, "RPBE": 22.7, "LAK": 24.4}, "the methods' range, as % of their mean": 10, "that resistivity along each axis, in r²SCAN": {"a": 30.6, "b": 11.9, "c": 26.6}, "that resistivity from the small cell, in r²SCAN": {"relaxed": 23.6}, "the relaxed defect, in r²SCAN": {"nearest atoms' distances from it, Å (and those of their sites in the perfect crystal)": ["1 Si at 1.87 (1.45)", "1 Ru at 1.93 (1.84)", "2 Ru at 2.01 (2.00)", "1 Ru at 2.02 (1.95)", "1 Ru at 2.09 (2.05)"], "largest move of a host atom, Å": 0.45, "swelling of the crystal at a fixed number of sites, Å³, from the stress": 8.3, "Bader charge, e": -1.35, "host atoms' median Bader charges, e": {"Si": 0.75}}, "search": {"starts": 7, "of which ended in this form": 2, "next lowest ends, in r²SCAN": [{"eV higher, in the small cell": 0.37, "nearest atoms": {"Si": 2, "Ru": 4}, "shortest distance, Å": 1.94}, {"eV higher, in the small cell": 0.51, "nearest atoms": {"Ru": 4, "Si": 2}, "shortest distance, Å": 1.91}, {"eV higher, in the small cell": 0.66, "nearest atoms": {"Si": 1, "Ru": 5}, "shortest distance, Å": 1.82}]}}, {"defect": "C bound to a vacancy on the Si site", "the added resistivity in the dilute limit, in µΩ·cm per at.%, as a mean over directions": {"r²SCAN": 20.8, "PBEsol": 20.0, "RPBE": 20.6, "LAK": 22.4}, "the methods' range, as % of their mean": 11, "that resistivity along each axis, in r²SCAN": {"a": 26.3, "b": 12.0, "c": 24.2}, "that resistivity from the small cell, in r²SCAN": {"relaxed": 20.4, "with the host's atoms left on their sites": 16.8}, "the relaxed defect, in r²SCAN": {"nearest atoms' distances from it, Å (and those of their sites in the perfect crystal)": ["2 Ru at 1.99 (2.01)", "1 Ru at 2.00 (2.02)", "1 Ru at 2.01 (2.02)", "1 Ru at 2.09 (2.08)"], "largest move of a host atom, Å": 0.1, "distance from the site's middle, Å": 1.22, "swelling of the crystal at a fixed number of sites, Å³, from the stress": -0.5, "Bader charge, e": -0.73, "host atoms' median Bader charges, e": {"Si": 0.75}}, "search": {"starts": 7, "of which ended in this form": 2, "next lowest ends, in r²SCAN": [{"eV higher, in the small cell": 0.37, "nearest atoms": {"Ru": 5}, "shortest distance, Å": 2.02}, {"eV higher, in the small cell": 0.41, "nearest atoms": {"Ru": 5}, "shortest distance, Å": 2.03}, {"eV higher, in the small cell": 1.13, "nearest atoms": {"Ru": 5}, "shortest distance, Å": 1.88}]}}, {"defect": "C bound to a vacancy on the Ru site 4c (number 1)", "the added resistivity in the dilute limit, in µΩ·cm per at.%, as a mean over directions": {"r²SCAN": 46.0, "PBEsol": 44.9, "RPBE": 45.9, "LAK": 47.8}, "the methods' range, as % of their mean": 6, "that resistivity along each axis, in r²SCAN": {"a": 60.1, "b": 28.6, "c": 49.5}, "that resistivity from the small cell, in r²SCAN": {"relaxed": 45.0, "with the host's atoms left on their sites": 45.9}, "the relaxed defect, in r²SCAN": {"nearest atoms' distances from it, Å (and those of their sites in the perfect crystal)": ["1 Si at 1.84 (1.44)", "1 Ru at 1.93 (1.86)", "2 Ru at 1.99 (2.00)", "1 Ru at 2.01 (1.98)"], "largest move of a host atom, Å": 0.51, "distance from the site's middle, Å": 2.02, "swelling of the crystal at a fixed number of sites, Å³, from the stress": 3.8, "Bader charge, e": -1.3, "host atoms' median Bader charges, e": {"Si": 0.75}}, "search": {"starts": 10, "of which ended in this form": 1, "next lowest ends, in r²SCAN": [{"eV higher, in the small cell": 0.21, "nearest atoms": {"Si": 1, "Ru": 4}, "shortest distance, Å": 1.97}, {"eV higher, in the small cell": 0.8, "nearest atoms": {"Si": 1, "Ru": 4}, "shortest distance, Å": 1.93}, {"eV higher, in the small cell": 0.81, "nearest atoms": {"Si": 2, "Ru": 3}, "shortest distance, Å": 1.9}]}}, {"defect": "C in a hole 2.1 Å from a vacancy on the Ru site 4c (number 2)", "the added resistivity in the dilute limit, in µΩ·cm per at.%, as a mean over directions": {"r²SCAN": 62.2, "PBEsol": 61.2, "RPBE": 62.2, "LAK": 63.7}, "the methods' range, as % of their mean": 4, "that resistivity along each axis, in r²SCAN": {"a": 86.3, "b": 35.2, "c": 65.1}, "that resistivity from the small cell, in r²SCAN": {"relaxed": 63.8}, "the relaxed defect, in r²SCAN": {"nearest atoms' distances from it, Å (and those of their sites in the perfect crystal)": ["1 Si at 1.84 (1.46)", "1 Ru at 1.92 (1.84)", "1 Ru at 1.96 (1.88)", "2 Ru at 1.98 (2.01)"], "largest move of a host atom, Å": 0.6, "distance from the site's middle, Å": 2.13, "swelling of the crystal at a fixed number of sites, Å³, from the stress": 4.1, "Bader charge, e": -1.27, "host atoms' median Bader charges, e": {"Si": 0.75}}, "search": {"starts": 12, "of which ended in this form": 1, "next lowest ends, in r²SCAN": [{"eV higher, in the large cell": 0.34, "nearest atoms": {"Si": 1, "Ru": 4}, "shortest distance, Å": 1.84}, {"eV higher, in the large cell": 0.41, "nearest atoms": {"Si": 2, "Ru": 3}, "shortest distance, Å": 1.96}, {"eV higher, in the small cell": 0.81, "nearest atoms": {"Si": 1, "Ru": 4}, "shortest distance, Å": 1.8}]}, "doubts": ["Some of these results are doubtful; see the notes after them."], "notes_on_the_results": {"doubts": ["In r²SCAN it's only metastable, since the same atoms are 0.19 eV lower as a pair: C in another hole 3.8 Å from a vacancy on the Ru site 4c (number 2)."]}}], "lower pairs": [{"defect": "C in another hole 3.8 Å from a vacancy on the Ru site 4c (number 2)", "the added resistivity in the dilute limit, in µΩ·cm per at.%, as a mean over directions": {"r²SCAN": 68.8, "PBEsol": 67.1, "RPBE": 68.3, "LAK": 71.3}, "the methods' range, as % of their mean": 6, "its energy less that of C in a hole 2.1 Å from a vacancy on the Ru site 4c (number 2), which has the same atoms, eV": {"r²SCAN": -0.19, "PBEsol": -0.35, "RPBE": -0.21}, "that resistivity along each axis, in r²SCAN": {"a": 95.8, "b": 37.7, "c": 73.0}, "that resistivity from the small cell, in r²SCAN": {"relaxed": 68.2}, "the relaxed defect, in r²SCAN": {"nearest atoms' distances from it, Å (and those of their sites in the perfect crystal)": ["1 Ru at 1.99 (1.96)", "2 Ru at 1.99 (2.00)", "1 Ru at 2.01 (1.96)", "1 Si at 2.02 (1.34)", "1 Ru at 2.09 (2.05)"], "largest move of a host atom, Å": 0.76, "distance from the site's middle, Å": 3.76, "swelling of the crystal at a fixed number of sites, Å³, from the stress": 1.6, "Bader charge, e": -1.14, "host atoms' median Bader charges, e": {"Si": 0.75}}, "search": {"starts": 12, "of which ended in this form": 1}, "doubts": ["Some of these results are doubtful; see the notes after them."], "notes_on_the_results": {"doubts": ["A host atom has moved 0.76 Å from its site, so the method is less reliable for it."]}}], "where it sits": {"about": "Each place's energy over the lowest one's, in eV, with any host atom that it replaces returned to the crystal. Vibrations are left out, and this doesn't say how much dissolves. The energies depend on the host's chemical potentials, and are given at the two outer bounds, where one of its own point defects costs nothing. A compound that forms a second phase first can stop an eV or more short of either. A functional is left out if those defects lack it, or if in it they would form by themselves. A place that is lowest at both bounds is lowest at any composition, and otherwise these don't settle it.", "at the bound that is rich in Ru": {"between the sites": {"r²SCAN": 0.0, "PBEsol": 0.0, "RPBE": 0.0}, "bound to a vacancy on the Si site": {"r²SCAN": 0.15, "PBEsol": 0.28, "RPBE": 0.16}, "bound to a vacancy on the Ru site 4c (number 1)": {"r²SCAN": 1.36, "PBEsol": 1.58, "RPBE": 1.29}, "in a hole 2.1 Å from a vacancy on the Ru site 4c (number 2)": {"r²SCAN": 1.33, "PBEsol": 1.61, "RPBE": 1.29}, "in another hole 3.8 Å from a vacancy on the Ru site 4c (number 2)": {"r²SCAN": 1.14, "PBEsol": 1.26, "RPBE": 1.08}}, "at the bound that is rich in Si": {"between the sites": {"r²SCAN": 0.0, "PBEsol": 0.0, "RPBE": 0.0}, "bound to a vacancy on the Si site": {"r²SCAN": 1.54, "PBEsol": 1.64, "RPBE": 1.46}, "bound to a vacancy on the Ru site 4c (number 1)": {"r²SCAN": 0.67, "PBEsol": 0.9, "RPBE": 0.64}, "in a hole 2.1 Å from a vacancy on the Ru site 4c (number 2)": {"r²SCAN": 0.64, "PBEsol": 0.93, "RPBE": 0.64}, "in another hole 3.8 Å from a vacancy on the Ru site 4c (number 2)": {"r²SCAN": 0.45, "PBEsol": 0.58, "RPBE": 0.43}}, "halfway between those": {"between the sites": {"r²SCAN": 0.0, "PBEsol": 0.0, "RPBE": 0.0}, "bound to a vacancy on the Si site": {"r²SCAN": 0.84, "PBEsol": 0.96, "RPBE": 0.81}, "bound to a vacancy on the Ru site 4c (number 1)": {"r²SCAN": 1.01, "PBEsol": 1.24, "RPBE": 0.97}, "in a hole 2.1 Å from a vacancy on the Ru site 4c (number 2)": {"r²SCAN": 0.99, "PBEsol": 1.27, "RPBE": 0.97}, "in another hole 3.8 Å from a vacancy on the Ru site 4c (number 2)": {"r²SCAN": 0.8, "PBEsol": 0.92, "RPBE": 0.76}}}, "series": ["The resistivity of C between the sites in conductors for wiring", "The resistivity of foreign atoms between the sites of Ru2Si", "The resistivity of C in place of an atom in conductors for wiring", "The resistivity of foreign atoms on the Si site of Ru2Si", "The resistivity of foreign atoms on the Ru site 4c (number 1) of Ru2Si", "The resistivity of foreign atoms on the Ru site 4c (number 2) of Ru2Si", "The resistivity of C paired with a vacancy or a displaced atom in conductors for wiring"], "structures, in r²SCAN": {"crystal": {"primitive vectors, Å": [[0.0, -4.0064, 0.0], [-5.2671, 0.0, 0.0], [0.0, 0.0, -7.3918]], "atoms, Å": ["Si -1.0578 -3.0048 -4.4179", "Si -4.2093 -1.0016 -2.9739", "Si -3.6914 -3.0048 -6.6698", "Si -1.5757 -1.0016 -0.722", "Ru -5.1935 -1.0016 -5.2637", "Ru -0.0736 -3.0048 -2.128", "Ru -2.56 -1.0016 -5.8239", "Ru -2.7072 -3.0048 -1.5679", "Ru -3.512 -3.0048 -4.1815", "Ru -1.7552 -1.0016 -3.2103", "Ru -0.8784 -3.0048 -6.9062", "Ru -4.3887 -1.0016 -0.4856"], "supercell, in primitive vectors": [[0, 0, 2], [2, 2, 1], [-2, 2, -1]]}, "C between the sites": {"place in the crystal, Å": [-0.803, -1.002, -6.882], "nearest atoms, from there": ["C 0 0 0", "Si -1.152 0 -1.472", "Ru 0.891 0 1.717", "Ru -0.044 -2.009 -0.004", "Ru -0.044 2.009 -0.004", "Ru 1.741 0 -1.027", "Ru -1.766 0 1.117", "Si 2.463 -2.023 0.202", "Si 2.463 2.023 0.202", "Si -0.243 -2.041 2.526", "Si -0.243 2.041 2.526", "Ru 0.729 -2.022 -2.652", "Ru 0.729 2.022 -2.652", "Ru -1.931 -2.08 -2.097", "Ru -1.931 2.08 -2.097", "Si -2.929 -2.009 0.224", "Si -2.929 2.009 0.224", "Ru 3.531 0 1.075", "Ru -3.581 0 -0.988", "Ru -0.966 0 3.708", "Ru -0.951 0 -3.799", "Si 1.842 0 -3.492", "Ru 2.553 -1.986 2.714", "Ru 2.553 1.986 2.714", "Si -0.765 -4.028 -1.241", "Si -0.765 4.028 -1.241"]}, "C bound to a vacancy on the Si site": {"place in the crystal, Å": [-1.058, -3.005, -4.418], "nearest atoms, from there": ["C -0.607 0 1.054", "Ru 0.133 0 -2.396", "Ru -0.69 -1.981 1.18", "Ru -0.69 1.981 1.18", "Ru -2.419 0 0.21", "Ru 1.115 -2.015 -0.855", "Ru 1.115 2.015 -0.855", "Ru 0.983 0 2.283", "Ru 2.855 0 0.23", "Ru -1.487 -2.033 -1.427", "Ru -1.487 2.033 -1.427", "Si 2.11 -1.994 1.415", "Si 2.11 1.994 1.415", "Ru -1.645 0 2.866", "Si 2.556 0 -2.19", "Si -2.607 0 -2.246", "Si 0.013 -4.018 -0.014", "Si 0.013 4.018 -0.014", "Si -3.188 -2.015 1.431", "Si -3.188 2.015 1.431", "Si -0.502 -1.991 -3.707", "Si -0.502 1.991 -3.707", "Si -0.532 -2.026 3.722", "Si -0.532 2.026 3.722", "Ru 1.935 -2 -3.46", "Ru 1.935 2 -3.46"]}, "C bound to a vacancy on the Ru site 4c (number 1)": {"place in the crystal, Å": [-5.194, -1.002, -5.264], "nearest atoms, from there": ["C 1.723 0 1.059", "Si -1.208 1.961 0.816", "Si -1.208 -1.961 0.816", "Si 0.488 0 2.419", "Ru -2.57 0 -0.515", "Ru 2.666 0 -0.619", "Ru -0.929 2.012 -1.617", "Ru -0.929 -2.012 -1.617", "Ru 0.83 0 -2.66", "Ru -1.895 0 2.08", "Ru 1.696 -1.99 1.05", "Ru 1.696 1.99 1.05", "Si 1.516 -2.014 -1.474", "Si 1.516 2.014 -1.474", "Si -1.616 0 -2.802", "Ru -0.193 2.08 3.125", "Ru -0.193 -2.08 3.125", "Ru -0.004 -3.991 0.013", "Ru -0.004 3.991 0.013", "Ru 3.474 0 2.035", "Ru -3.63 2.002 1.092", "Ru -3.63 -2.002 1.092", "Si -3.75 1.998 -1.401", "Si -3.75 -1.998 -1.401", "Ru -0.15 2.029 -4.266", "Ru -0.15 -2.029 -4.266"]}, "C in a hole 2.1 Å from a vacancy on the Ru site 4c (number 2)": {"place of the site that lost its atom, Å": [-3.512, -3.005, -4.181], "nearest atoms, from there": ["C 1.831 0 1.088", "Si 2.112 0 -0.726", "Si -0.24 0 -2.362", "Si -0.625 -1.981 1.208", "Si -0.625 1.981 1.208", "Ru -1.799 0 1.879", "Ru -1.672 -1.905 -1.026", "Ru -1.672 1.905 -1.026", "Ru 0.965 -1.969 -1.647", "Ru 0.965 1.969 -1.647", "Ru 0.776 0 2.693", "Ru 1.807 -1.977 1", "Ru 1.807 1.977 1", "Si -2.995 0 -0.293", "Ru -2.647 0 -2.753", "Ru 0.03 -3.964 -0.021", "Ru 0.03 3.964 -0.021", "Ru 2.725 0 -2.895", "Ru 3.462 0 2.175", "Ru -3.567 2.008 0.968", "Ru -3.567 -2.008 0.968", "Ru 3.595 -1.974 -1.109", "Ru 3.595 1.974 -1.109", "Ru -0.874 -1.991 -3.671", "Ru -0.874 1.991 -3.671", "Ru -0.875 -1.964 3.693", "Ru -0.875 1.964 3.693", "Si 1.932 -2.031 3.535", "Si 1.932 2.031 3.535"]}, "C in another hole 3.8 Å from a vacancy on the Ru site 4c (number 2)": {"place of the site that lost its atom, Å": [-3.512, -3.005, -4.181], "nearest atoms, from there": ["Si -0.247 0 -1.731", "Si 2.315 0 -0.285", "Si -0.518 -1.941 1.221", "Si -0.518 1.941 1.221", "Ru -1.798 0 1.839", "Ru 0.812 0 2.549", "Ru -1.68 -1.899 -0.947", "Ru -1.68 1.899 -0.947", "Ru 0.98 -1.998 -1.562", "Ru 0.98 1.998 -1.562", "Ru 1.861 -2.028 0.998", "Ru 1.861 2.028 0.998", "Si -3.045 0 -0.27", "C -0.809 0 -3.669", "Ru 2.648 0 -2.725", "Ru -2.672 0 -2.716", "Ru 0.015 -3.989 0.013", "Ru 0.015 3.989 0.013", "Ru 3.459 0 2.009", "Ru -0.863 -1.985 -3.641", "Ru -0.863 1.985 -3.641", "Ru -0.872 -1.985 3.657", "Ru -0.872 1.985 3.657", "Ru -3.607 2.02 0.993", "Ru -3.607 -2.02 0.993", "Ru 3.612 -1.988 -1.078", "Ru 3.612 1.988 -1.078", "Si 1.94 -1.981 -3.905", "Si 1.94 1.981 -3.905", "Ru 0.818 0 -4.855", "Si -3.382 2.012 -3.925", "Si -3.382 -2.012 -3.925", "Ru -1.832 0 -5.375", "Si -0.714 -2.022 -6.227", "Si -0.714 2.022 -6.227"]}}, "run_times": ["r²SCAN relaxation of the perfect crystal in our DFT code (12 atoms): 53 s on 8 vCPUs (AMD EPYC).", "r²SCAN relaxations from several starts, without symmetry, in our DFT code, 6 runs (72 to 73 atoms): 429 to 8,336 s each on 16 vCPUs (AMD EPYC, Intel Xeon, Intel Xeon 6975P-C).", "r²SCAN search for lower electronic states in our DFT code, 5 runs (72 to 73 atoms): 1,607 to 2,595 s each on 16 vCPUs (AMD EPYC 9755, Intel Xeon).", "PBEsol stresses of the perfect crystal, for its volume, in our DFT code (12 atoms): 91 s on 8 vCPUs (AMD EPYC).", "PBEsol search for lower electronic states in our DFT code, 5 runs (72 to 73 atoms): 477 to 1,695 s each on 16 vCPUs (AMD EPYC, Intel Xeon, Intel Xeon 6975P-C).", "RPBE stresses of the perfect crystal, for its volume, in our DFT code (12 atoms): 91 s on 8 vCPUs (AMD EPYC).", "RPBE search for lower electronic states in our DFT code, 5 runs (72 to 73 atoms): 748 to 1,206 s each on 16 vCPUs (AMD EPYC, AMD EPYC 9755, Intel Xeon, Intel Xeon 6975P-C).", "r²SCAN relaxation in our DFT code, 6 runs (192 to 193 atoms): 643 to 986 s each on 16 vCPUs (AMD EPYC, AMD EPYC 9755, Intel Xeon).", "r²SCAN residual resistivity in our DFT code, 12 runs (72 to 193 atoms): 282 to 865 s each on 16 vCPUs (AMD EPYC, AMD EPYC 9755, Intel Xeon, Intel Xeon 6975P-C).", "PBEsol residual resistivity in our DFT code, 5 runs (192 to 193 atoms): 322 to 673 s each on 16 vCPUs (AMD EPYC, AMD EPYC 9755, Intel Xeon).", "RPBE residual resistivity in our DFT code, 5 runs (192 to 193 atoms): 413 to 939 s each on 16 vCPUs (AMD EPYC, AMD EPYC 9755, Intel Xeon, Intel Xeon 6975P-C).", "LAK stresses of the perfect crystal, for its volume, in our DFT code (12 atoms): 105 s on 8 vCPUs (AMD EPYC).", "LAK residual resistivity in our DFT code, 5 runs (192 to 193 atoms): 490 to 1,159 s each on 16 vCPUs (AMD EPYC, AMD EPYC 9755, Intel Xeon).", "r²SCAN single point on the perfect supercell in our DFT code, 2 runs (72 to 192 atoms): 28 to 75 s each on 16 vCPUs (AMD EPYC).", "PBEsol single point on the perfect supercell in our DFT code (192 atoms): 55 s on 16 vCPUs (AMD EPYC).", "RPBE single point on the perfect supercell in our DFT code (192 atoms): 49 s on 16 vCPUs (AMD EPYC).", "r²SCAN stresses of the perfect crystal, for its volume, in our DFT code (12 atoms): 103 s on 8 vCPUs (AMD EPYC).", "r²SCAN relaxation in our DFT code, in which at least one calculation stopped for want of memory: 1,307 s on 16 vCPUs (Intel Xeon 6975P-C).", "r²SCAN relaxation in our DFT code (192 atoms): 35 s on one H100."]}